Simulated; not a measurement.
{"formula": "CaZnF4", "space_group": "Cmc2_1", "property": "electric field gradients and quadrupole couplings", "method": {"name": "r²SCAN", "program": "dft", "known_error": "In our tests on 74 crystals, 83 quadrupole couplings of various elements lay typically 10% from the measured ones, and within 25% four times in five, though small ones can be far off."}, "notes": ["The gradients are for atoms at rest. Vzz is the tensor's principal value of largest size. A coupling is the size of eQVzz/h, for the isotope's tabulated quadrupole moment Q (Stone, IAEA, INDC(NDS)-0833, 2021). A site's number counts its element's sites in the structure's order.", "The remaining notes are on the crystal's structure and ground state.", "The gap of a halide in r²SCAN is typically 25 to 35% too narrow, by our tests."], "structure": {"cell": {"a": 3.881, "b": 14.765, "c": 5.358}, "sites": [["Ca", "4a", 0, 0.1755, 0], ["Zn", "4a", 0, 0.4172, 0.0588], ["F", "4a", 0, 0.0991, 0.6038], ["F", "4a", 0, 0.2931, 0.2745], ["F", "4a", 0, 0.3305, 0.771], ["F", "4a", 0, 0.4602, 0.4254]], "relaxed_in": "r²SCAN", "starting_structure": "a calculated one from the Alexandria database"}, "values": {"sites": {"Ca": {"Vzz_1e21_V_per_m2": 4.02, "asymmetry": 0.02, "isotope": "43Ca", "quadrupole_coupling_size_MHz": 3.97, "highest_NQR_line_MHz": 0.851}, "Zn": {"Vzz_1e21_V_per_m2": 1.97, "asymmetry": 0.23, "Vzz_axis": "at 56° to its shortest bond (to F)", "isotope": "67Zn", "quadrupole_coupling_size_MHz": 5.8, "highest_NQR_line_MHz": 1.72}, "F1": {"Vzz_1e21_V_per_m2": 8.14, "asymmetry": 0.49}, "F2": {"Vzz_1e21_V_per_m2": 1.26, "asymmetry": 0.12}, "F3": {"Vzz_1e21_V_per_m2": 4.54, "asymmetry": 0.31}, "F4": {"Vzz_1e21_V_per_m2": 6.41, "asymmetry": 0.24}}}, "ground_state": {"method": "r²SCAN", "program": "dft", "energy_above_hull_meV_per_atom": 64, "magnetic_order": "none"}, "notes_on_the_results": {"notes": ["The remaining notes are on the crystal's structure and ground state.", "Another structure of this formula, a measured one (COD 1529060) in space group I4_1/a, lies 52 meV per atom below the crystal."]}, "run_times": {"this_property": ["r²SCAN single point with electric field gradients (12 atoms, 288 k-points): 23 s on 4 vCPUs (Intel Xeon)."]}}